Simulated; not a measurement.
{"formula": "CuPd3O6", "space_group": "Cmmm", "property": "relaxed structure and formation energy", "method": {"name": "r²SCAN+U (U = 3 eV on Cu)", "program": "dft", "known_error": "On oxides, oxysalts and halides of mono- and divalent Cu in our tests, each left out of the fit of its elements' energies, it missed measured formation enthalpies by 0.02 eV per atom on average. Its competing phases and elements may have used any of our builds. Put on one zero, their energies agreed within 0.13 meV per atom in nine of ten, but about one magnetic run in fifty ended in another state."}, "notes": ["A learned potential took the relaxation's first steps, and DFT finished it. No distortion of lower symmetry was looked for, except any that an order of spins or orbitals brings, so the crystal may be unstable against one.", "The hull is built from a list of measured and predicted phases of these elements, in the same method. Most of those were relaxed by a learned potential and then loosely by DFT, which in a few left the potential's cell as it was.", "The energies of the metals with a U, and of O₂, F₂ and Cl₂, each have a shift that is fitted to measured formation enthalpies.", "A label such as Pd1 counts that element's sites, in the structure's order.", "The formation energy is relative to Cu's fitted energy, fcc Pd (ferromagnetic in r²SCAN, unlike the real metal; the moments lower that metal by about 10 meV per Pd atom) and O₂'s fitted energy.", "Our list of phases has no other structure of this formula, so none was compared.", "r²SCAN+U can choose the wrong magnetic order, or give one to a crystal that really has none."], "caution": "Some of these results are doubtful; see the notes after them.", "values": {"formation_energy_eV_per_atom": -0.661, "energy_above_hull_meV_per_atom": 0, "band_gap_eV": 0.0, "states_at_fermi_level_per_eV_per_atom": 0.03, "unenhanced_sommerfeld_coefficient_mJ_per_K2_per_mol_of_atoms": 0.08, "density_g_per_cm3": 7.27, "volume_Å3_per_atom": 10.93, "magnetic_order": "antiferromagnetic", "kind_of_order_is_decided_in_this_method": true, "net_moment_μB_per_formula_unit": 0.0, "dimensions_of_bonding": 3, "is_polar": false, "nearest_neighbours_Å": {"Pd–O": 1.94, "Cu–O": 2.1}, "neighbours": {"Cu": "8 O (4 at 2.10 and 4 at 2.47 Å) [distorted CuO₈ cube]", "Pd1": "4 O at 1.94 Å [PdO₄ square, angles 81 to 99°]", "Pd2": "6 O (4 at 1.99 and 2 at 2.07 Å) [PdO₆ octahedron, angles 78 to 102°]", "O1": "2 Pd at 2.07 Å and 2 Cu at 2.10 Å", "O2": "3 Pd (1 at 1.94 and 2 at 1.99 Å) and 1 Cu at 2.47 Å"}, "shortest_distances_of_other_pairs_Å": {"Cu–Cu": 3.09, "Pd–Pd": 3.09, "Cu–Pd": 3.42}, "lowest_mixture_of_other_formulas": [{"formula": "PdO2", "space_group": "Pnnm", "share_of_atoms": 0.6, "formation_energy_eV_per_atom": -0.547, "structure_is_by_analogy": true}, {"formula": "CuPdO2", "space_group": "Pmna", "share_of_atoms": 0.4, "formation_energy_eV_per_atom": -0.774, "structure_is_from": "the Materials Project"}], "energy_above_that_mixture_meV_per_atom": -23}, "structure": {"cell": {"a": 7.168, "b": 9.886, "c": 3.086}, "sites": [["Cu", "2a", 0, 0, 0], ["Pd", "2b", 0.5, 0, 0], ["Pd", "4f", 0.25, 0.25, 0.5], ["O", "4j", 0, 0.1446, 0.5], ["O", "8p", 0.2047, 0.3721, 0]], "relaxed_in": "r²SCAN+U (U = 3 eV on Cu)", "before_relaxation": {"source": "a calculated one from the Open Quantum Materials Database", "space_group": "Cmmm", "cell": {"a": 7.183, "b": 9.991, "c": 3.103}, "sites": [["Cu", "2a", 0, 0, 0], ["Pd", "2b", 0.5, 0, 0], ["Pd", "4f", 0.25, 0.25, 0.5], ["O", "4j", 0, 0.1405, 0.5], ["O", "8p", 0.2066, 0.3732, 0]]}}, "notes_on_the_results": {"notes": ["The states at the Fermi level are averaged over about 0.1 eV. Its bands overlap so little that this average may be what gives it most of them, so they and the Sommerfeld coefficient are only rough.", "Through its 8 O, Cu shares edges with 2 Cu and 10 Pd. Through its 4 O, Pd1 shares edges with 2 Cu, and corners with 8 Pd (Pd–O–Pd 121°). Through its 6 O, Pd2 shares edges with 4 Cu and 2 Pd, and corners with 6 Pd (Pd–O–Pd 120 to 121°).", "The relaxed crystal is itself among the listed phases, one from OQMD.", "Occupations of the d shells' natural orbitals, out of 1 for each spin, with U = 3 eV on Cu: Cu, majority 1.00 × 2, 0.99 × 3 and minority 1.00 × 2, 0.99 × 2, 0.33.", "The electrons with a U may settle in several states, and this is the lowest that a search found in this cell.", "Any gap is under 0.05 eV, as the valence and conduction bands touch or nearly do.", "The crystal comes out as a metal with its U, which suits insulators: a U favours moments, and an order of charges or orbitals that would open a gap can be missed."]}, "run_times": {"relaxation_and_ground_state": ["The learned potential PET-MAD, first guess at the structure, which DFT may not use (10 atoms): 13 s on 4 vCPUs (AMD EPYC).", "r²SCAN+U single point, 11 runs: from 10 s (10 atoms, 288 k-points, light settings) to 20 s (10 atoms, 288 k-points, spin-polarised, light settings) on 4 vCPUs (AMD EPYC), summing to 2.6 min.", "r²SCAN+U single point, 11 runs (spin-polarised): from 9 s (10 atoms, 288 k-points, light settings) to 27 s (40 atoms, 72 k-points, light settings) on 16 vCPUs (AMD EPYC), summing to 3.4 min.", "r²SCAN+U search for the lowest filling of the orbitals, 2 runs (spin-polarised, light settings): 12 s (10 atoms, 45 k-points) and 15 s (20 atoms, 16 k-points) on 4 vCPUs (AMD EPYC).", "r²SCAN+U relaxation, 2 runs (spin-polarised): 20 s (10 atoms, 360 k-points, 5 steps) and 37 s (20 atoms, 384 k-points, 4 steps) on 16 vCPUs (AMD EPYC).", "r²SCAN+U single point with band energies, 2 runs (20 atoms, 384 k-points, spin-polarised): 26 s (bands at 8 k-points) and 44 s (bands at 188 k-points) on 16 vCPUs (AMD EPYC).", "Together these used 1.7 vCPU-hours."]}}